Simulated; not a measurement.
{"formula": "C6H10F6N2Si", "space_group": "P2/c", "property": "relaxed structure and formation energy", "method": {"name": "r²SCAN+rVV10", "program": "dft", "known_error": "On molecular and organic crystals with hydrogen in our tests, none with a Hubbard U, it put 14 formation energies 0.1 eV per atom below their measured enthalpies, and made volumes 5% too small, on average. Its competing phases and elements may have used any of our builds. Put on one zero, their energies agreed within 0.13 meV per atom in nine of ten, but about one magnetic run in fifty ended in another state."}, "notes": ["The hull is built from a list of measured and predicted phases of these elements, in the same method. Most of those were relaxed by a learned potential and then loosely by DFT, which in a few left the potential's cell as it was.", "The formation energy leaves out zero-point energy, which matters with so much hydrogen, and in our tests those of compounds rich in N–H bonds lay 0.06 to 0.19 eV per atom below their measured enthalpies.", "The cohesive energy is relative to free atoms, and not to free molecules.", "An organic compound can lie far above the hull and still keep, since its bonds change only over high barriers.", "The groups are judged by their atoms' distances, and leave out bonds to metals.", "A label such as H1 counts that element's sites, in the structure's order.", "The formation energy is relative to N₂ molecules, H₂ molecules, diamond Si, graphite and F₂ molecules.", "Our list of phases has no other structure of this formula, so none was compared.", "In a crystal of molecules, the gap in r²SCAN+rVV10 was typically 35 to 45% narrower than by G₀W₀ in our tests."], "structure": {"cell": {"a": 5.456, "b": 11.012, "c": 9.225, "beta": 125.67}, "sites": [["N", "4g", 0.2011, 0.1621, 0.4454], ["H", "4g", 0.0424, 0.1303, 0.4643], ["H", "4g", 0.1666, 0.4219, 0.9143], ["H", "4g", 0.2482, 0.0943, 0.3873], ["H", "4g", 0.3373, 0.3817, 0.5793], ["H", "4g", 0.3968, 0.1796, 0.5695], ["Si", "2e", 0, 0.8639, 0.25], ["C", "4g", 0.0941, 0.4928, 0.3426], ["C", "4g", 0.0966, 0.2745, 0.3427], ["C", "4g", 0.1897, 0.3836, 0.435], ["F", "4g", 0.2044, 0.1344, 0.9759], ["F", "4g", 0.2296, 0.0261, 0.7602], ["F", "4g", 0.2322, 0.2423, 0.7598]], "relaxed_in": "r²SCAN+rVV10", "before_relaxation": {"source": "a measured one from the Crystallography Open Database", "space_group": "P2/c", "cell": {"a": 5.524, "b": 11.178, "c": 9.344, "beta": 125.49}, "sites": [["N", "4g", 0.2012, 0.1614, 0.4434], ["H", "4g", 0.052, 0.136, 0.451], ["H", "4g", 0.1571, 0.4385, 0.9039], ["H", "4g", 0.24, 0.104, 0.391], ["H", "4g", 0.316, 0.3801, 0.5574], ["H", "4g", 0.363, 0.177, 0.545], ["Si", "2e", 0, 0.863, 0.25], ["C", "4g", 0.0937, 0.4879, 0.3414], ["C", "4g", 0.0957, 0.2726, 0.341], ["C", "4g", 0.1883, 0.3802, 0.4326], ["F", "4g", 0.1951, 0.1353, 0.971], ["F", "4g", 0.2259, 0.0288, 0.7606], ["F", "4g", 0.2297, 0.2408, 0.7607]]}}, "values": {"formation_energy_eV_per_atom": -1.101, "energy_above_hull_meV_per_atom": 125, "cohesive_energy_eV_per_atom": 4.67, "band_gap_eV": 4.67, "gap_is_direct": false, "least_direct_gap_eV": 4.69, "density_g_per_cm3": 1.86, "volume_Å3_per_atom": 9.01, "magnetic_order": "none", "covalent_groups_of_non_metals_per_formula_unit": {"C6H10N2": 1, "SiF6": 1}, "dimensions_of_bonding": 0, "is_polar": false, "nearest_neighbours_Å": {"N–H": 1.03, "H–C": 1.08, "C–C": 1.39, "Si–F": 1.69}, "neighbours": {"N": "3 H (1 at 1.03 and 2 at 1.04 Å) and 1 C at 1.46 Å", "H1 and H3": "1 N at 1.04 Å, facing 1 F at 1.73 Å (N–H···F 158 to 165°)", "H2 and H4": "1 C at 1.08 Å", "H5": "1 N at 1.03 Å, facing 1 F at 1.83 Å (N–H···F 160°)", "Si": "6 F (2 at 1.69, 2 at 1.70 and 2 at 1.71 Å) [SiF₆ octahedron]", "C1 and C3": "1 H at 1.08 Å and 2 C at 1.39 Å (C–C–C 120°)", "C2": "2 C at 1.39 Å and 1 N at 1.46 Å", "F1, F2 and F3": "1 Si at 1.69 to 1.71 Å"}, "lowest_mixture_of_other_formulas": [{"formula": "(NH4)2SiF6", "space_group": "P6_3mc", "share_of_atoms": 0.68, "formation_energy_eV_per_atom": -1.766, "structure_is_from": "the Materials Project"}, {"formula": "C", "share_of_atoms": 0.22}, {"formula": "CH4", "space_group": "I-43m", "share_of_atoms": 0.1, "formation_energy_eV_per_atom": -0.258, "structure_is_from": "the Materials Project"}], "energy_above_that_mixture_meV_per_atom": 125}, "measured": ["Measured at 100 K: a = 5.524 Å, b = 11.178 Å, c = 9.344 Å and β = 125.49° (Chemical Communications, 2006; COD 7101068). The relaxed volume is 4.2% smaller. In the measured cell, the relaxed fractional coordinates put every atom but H within 0.06 Å of its measured place, and every H within 0.21 Å. A measured place of H is often rough, above all where it was found with X-rays, which hardly see H and put it too near the atom that it is bonded to.", "Measured: volume 9.40 Å³/atom (100 K, diffraction)."], "notes_on_the_results": {"notes": ["DFT reaches this structure both by itself and after a learned potential has taken the relaxation's first steps. No distortion of lower symmetry was looked for, except any that an order of spins or orbitals brings, so the crystal may be unstable against one.", "The strongest bonds, judged by their lengths, form separate C₆H₁₀N₂ and SiF₆ groups, and the shortest contact between those is H–F at 1.73 Å. Between atoms other than H it is N–F at 2.72 Å.", "The relaxed crystal is itself among the listed phases, and the Materials Project or the COD lists a sample in its space group.", "No moments survive from a start with parallel spins.", "The band gap is indirect, from a point near k = (0.01, 0.48, −0.4) to a point near k = (0.01, 0, 0.21). The least direct gap lies at a point near k = (0, 0, 0.25). Here k is in the reciprocal axes of the conventional cell."]}, "run_times": {"relaxation_and_ground_state": ["The learned potential PET-MAD, first guess at the structure, which DFT may not use (50 atoms): 17 s on 4 vCPUs (Intel Xeon).", "r²SCAN+rVV10 single point, 2 runs (50 atoms, 24 k-points, spin-polarised): 10 to 13 s each on 16 vCPUs (AMD EPYC).", "r²SCAN+rVV10 relaxation, 4 runs (50 atoms): from 13 s (18 k-points, 5 steps) to 20 s (24 k-points, 10 steps) on 16 vCPUs (AMD EPYC), summing to 62 s.", "r²SCAN+rVV10 single point with band energies, 3 runs (50 atoms, 24 k-points): from 8 s (bands at 15 k-points) to 17 s (bands at 76 k-points) on 16 vCPUs (AMD EPYC), summing to 36 s.", "Together these used 33 vCPU-minutes."]}}